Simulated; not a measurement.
{"formula": "RuHCl6", "space_group": "C2/m", "property": "effective masses", "method": {"name": "r²SCAN+rVV10 without spin–orbit coupling or phonons, as the bare bands' conductivity masses, averaged over each edge's carriers at 300 K", "program": "The DFT code and BoltzTraP2 26.3.1"}, "notes": ["A carrier's mass is the harmonic mean over directions.", "The distance to the next band is the least at one k-point, among the states within 0.1 eV of the edge.", "The moments are held in their order, which a real crystal may have lost at 300 K. Another order, even of nearly the same energy, can halve or double a heavy mass.", "The remaining notes are on the crystal's structure and ground state.", "Without a U, the gap in r²SCAN+rVV10 of a compound with moments on an open d shell can be several times too narrow.", "r²SCAN+rVV10 can choose the wrong magnetic order, or give one to a crystal that really has none."], "caution": "Some of these results are doubtful; see the notes after them.", "structure": {"cell": {"a": 6.152, "b": 10.408, "c": 6.015, "beta": 113.14}, "sites": [["Ru", "2a", 0, 0, 0], ["H", "2c", 0, 0, 0.5], ["Cl", "4i", 0.2157, 0, 0.7473], ["Cl", "8j", 0.2429, 0.1542, 0.235]], "relaxed_in": "r²SCAN+rVV10", "starting_structure": "a calculated one from the Alexandria database"}, "values": {"electron_mass_mₑ": 6.4, "electron_masses_by_direction_mₑ": {"at 6° from [101]": 5.1, "along b": 6.7, "at 4° from [10−1]": 8.2}, "electron_density_of_states_mass_mₑ": 5.3, "effective_density_of_conduction_states_at_300_K_per_cm3": 3.1e+20, "distance_to_the_next_conduction_band_of_its_spin_eV": 0.03, "hole_mass_mₑ": 2.8, "hole_masses_by_direction_mₑ": {"at 3° from [101]": 1.9, "along b": 2.1, "at 2° from [10−1]": 13}, "hole_density_of_states_mass_mₑ": 3.2, "effective_density_of_valence_states_at_300_K_per_cm3": 1.4e+20, "distance_to_the_next_valence_band_of_its_spin_eV": 0.12}, "ground_state": {"method": "r²SCAN+rVV10", "program": "dft", "energy_above_hull_meV_per_atom": 31, "magnetic_order": "antiferromagnetic"}, "notes_on_the_results": {"notes": ["The gap of these bands, 0.70 eV, is well under HSE06's, 1.47, so their edges may be other states than the real ones, or have other shapes.", "The magnetic cell is twice as large as the crystal's primitive cell. That folds the bands, so the next band can be the same one, brought from another wavevector.", "The remaining notes are on the crystal's structure and ground state.", "The ground state leaves out spin–orbit coupling, which is strong on Ru, and can change or remove the moments, and with them the order and any gap."], "on_the_method": {"known_error": "We have no test on magnets or on bands as narrow as its electrons', whose masses depend strongly on the functional, and whose real carriers often hop as small polarons."}}, "run_times": {"this_property": ["r²SCAN+rVV10 single point with band energies, 5 runs (16 atoms, 108 k-points, spin-polarised): from 8 s (bands at 47 k-points) to 70 s (bands at 320 k-points) on 16 vCPUs, summing to 3.7 min.", "BoltzTraP2, band interpolation and Boltzmann transport (16 atoms, 16 bands, 519 irreducible k-points): 7 s on 4 vCPUs (AMD EPYC).", "Together these used 60 vCPU-minutes."]}}